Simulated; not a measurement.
{"material": "amorphous In₅₀Zn₃₀Si₁₃Al₇ oxide", "family": "amorphous oxide semiconductors", "design": {"base": "In", "second": "Si", "second_percent": 13, "third": "Zn", "third_percent": 30, "fourth": "Al", "fourth_percent": 7}, "nominal_atomic_percent": {"Al": 2.9, "In": 20.7, "O": 58.59, "Si": 5.38, "Zn": 12.42}, "method": "One cell of this glass, which learned potentials quenched from the melt and DFT then relaxed. One cell's values scatter about the glass's. Springs kept the hot anions from pairing. So fast a quench leaves more disorder than a real glass has, and the composition may really crystallise or unmix. VASP then calculated the cells in r²SCAN+rVV10 at one k-point, without spin. A cell counts as relaxed if no force is over 0.15 eV/Å. A learned potential proposes how the ions follow a strain or a field, and directions in which it slides are pinned. That can leave one cell's modulus a fifth too high. The moduli are Voigt's averages, an upper bound. Neighbours are counted within 1.32 times the cation's usual distance to its three nearest anions, and their means are over the cations. The mean bond length averages each kind of bond's median. The formation energy is from the elements' crystals and molecules, whose runs had their own cutoff and k-meshes, with no correction. The electrons' responses are plain r²SCAN's. ε∞ is from our DFT code, by perturbation theory on a 3×3×3 mesh, with the cells as VASP had relaxed them. The ions' part of κ is VASP's, with Born charges from a finite field at one k-point. The spectrum is VASP's, of independent electrons on a 3×3×3 mesh, with the empty bands raised by HSE06's shift. Tauc's line is fitted where α is 30,000 to 200,000 per cm, and no gap is given where it ends well below the cells' lowest transitions. The index is at 633 nm, from our DFT code's ε∞, with that spectrum's dispersion.", "check_against_measurements": {"summary": "Against measurements on dense films and bulk glasses of oxides and oxynitrides, this method's mean error, and its root-mean-square error in a change, were: density 1% low and 5% (45 cases); Young's modulus 18% low and 21% (29 cases); index 1% high and 3% (34 cases); dielectric constant κ 3% low and 37% (76 cases); Tauc gap 13% low and 23% (31 cases, and 1 with no value). Over amorphous materials of all sorts, they were 1% high and 2% for 50 bond lengths, and 1% high and 13% for 53 coordination numbers. No formation energy or thermal conductivity was compared. Those cases had ε∞ from VASP's finite field at one k-point, so the index and κ with our DFT code's ε∞ haven't been compared with measurements.", "properties": {"density": {"bar": "met", "least_change_taken_as_resolved": "12%"}, "Young's modulus": {"bar": "missed, with an error in a change of 21% (23% among films), against a bar of 11% and 64% for predicting no change", "least_change_taken_as_resolved": "26%"}, "refractive index": {"bar": "missed, with an error in a change of 4.1% among films, against a bar of 3.5% and 19% for predicting no change", "least_change_taken_as_resolved": "7%"}, "dielectric constant κ": {"bar": "missed, with an error in a change of 37% (45% among films), against a bar of 15% and 90% for predicting no change", "least_change_taken_as_resolved": "57%"}, "mean bond length": {"bar": "missed, with an error in a change of 2.7% among films, against a bar of 2% and 22% for predicting no change", "least_change_taken_as_resolved": "4%"}, "mean coordination number": {"bar": "missed, with an error in a change of 13% (15% among films), against a bar of 10% and 69% for predicting no change", "least_change_taken_as_resolved": "17%"}}}, "atoms_in_the_cell": {"Al": 3, "In": 21, "O": 59, "Si": 5, "Zn": 13}, "density_g_per_cm3": 5.797, "youngs_modulus_gpa": 100.079, "mean_coordination": 5.0, "mean_bond_length_angstrom": 2.044, "formation_energy_ev_per_atom": -1.985, "static_dielectric_constant": 16.266, "refractive_index": 2.039, "bulk_modulus_gpa": 95.832, "shear_modulus_gpa": 37.739, "electronic_dielectric_constant": 3.97, "hse06_gap_between_levels_at_gamma_ev": 2.73, "failures": [], "structure_from_the_learned_potential": {"cubic_cell_side_angstrom": 10.833, "positions_angstrom": {"Al": [[6.237, 3.818, 10.513], [1.184, 0.514, 5.972], [7.202, 7.378, 2.84]], "In": [[2.279, 0.602, 2.149], [5.337, 4.495, 2.38], [4.177, 9.718, 10.044], [3.35, 2.83, 4.744], [7.775, 9.97, 0.461], [3.602, 8.986, 5.772], [5.42, 6.147, 5.346], [1.696, 3.493, 7.84], [10.487, 2.261, 3.987], [6.518, 10.457, 7.779], [0.592, 0.772, 9.732], [9.416, 8.292, 8.66], [8.846, 5.079, 7.768], [3.381, 6.484, 8.027], [7.198, 2.475, 5.313], [5.388, 3.876, 7.572], [5.793, 10.446, 4.115], [8.418, 6.278, 0.248], [0.188, 9.154, 0.725], [7.96, 8.161, 5.705], [7.863, 2.052, 2.064]], "O": [[1.158, 10.788, 7.805], [4.297, 0.013, 5.451], [8.618, 1.283, 3.882], [1.164, 0.822, 4.019], [6.416, 9.532, 9.742], [3.513, 6.932, 5.784], [2.338, 1.882, 6.389], [9.27, 6.903, 6.82], [5.582, 5.928, 7.41], [2.786, 6.801, 2.596], [4.25, 8.498, 1.036], [10.587, 7.264, 10.691], [5.106, 2.572, 5.99], [7.255, 8.937, 3.798], [7.056, 0.437, 5.787], [7.25, 6.474, 4.531], [9.853, 8.983, 4.775], [7.703, 3.52, 9.618], [9.373, 9.824, 1.811], [3.044, 8.727, 7.827], [4.571, 7.492, 9.461], [9.626, 3.223, 2.181], [1.831, 9.587, 9.947], [3.663, 4.01, 1.19], [0.091, 4.453, 6.982], [4.91, 3.426, 9.488], [5.408, 6.778, 2.676], [3.674, 0.674, 0.428], [1.689, 5.811, 9.203], [7.975, 1.23, 8.249], [5.978, 8.557, 6.625], [8.466, 9.532, 7.294], [0.736, 4.904, 0.666], [6.379, 5.392, 0.444], [1.913, 2.414, 9.498], [4.209, 4.731, 4.199], [4.663, 0.271, 8.495], [8.548, 6.275, 2.297], [1.571, 9.437, 2.204], [0.722, 1.273, 0.949], [6.977, 3.606, 3.531], [6.116, 2.864, 1.144], [9.675, 4.167, 4.806], [3.846, 1.663, 3.103], [8.02, 1.232, 0.093], [0.528, 8.181, 7.922], [9.854, 5.16, 9.623], [0.722, 6.255, 5.038], [7.893, 6.9, 9.138], [1.558, 9.569, 5.584], [7.442, 3.906, 6.808], [6.537, 0.267, 2.242], [1.384, 3.829, 4.569], [10.463, 1.371, 6.028], [10.024, 2.342, 9.623], [9.835, 9.927, 9.954], [3.307, 4.537, 7.197], [4.213, 8.896, 3.666], [7.213, 7.998, 1.076]], "Si": [[0.25, 4.737, 5.375], [1.618, 9.3, 8.324], [4.078, 7.82, 2.476], [0.412, 5.82, 10.171], [8.425, 2.044, 9.563]], "Zn": [[2.393, 5.316, 1.443], [2.549, 5.953, 4.38], [4.037, 1.128, 6.999], [3.465, 2.636, 10.568], [9.014, 0.444, 6.684], [0.655, 9.531, 3.846], [8.822, 10.178, 3.584], [5.056, 1.284, 1.577], [10.79, 3.059, 0.621], [6.209, 7.575, 8.36], [0.116, 7.852, 5.997], [5.607, 7.228, 0.217], [8.604, 4.769, 3.366]]}}, "structure_relaxed_by_dft": {"cubic_cell_side_angstrom": 10.823, "positions_angstrom": {"Al": [[6.231, 3.813, 10.505], [1.19, 0.518, 5.961], [7.192, 7.384, 2.828]], "In": [[2.286, 0.593, 2.152], [5.332, 4.484, 2.389], [4.173, 9.699, 10.021], [3.357, 2.817, 4.737], [7.772, 9.955, 0.446], [3.606, 8.979, 5.775], [5.413, 6.156, 5.346], [1.687, 3.491, 7.836], [10.48, 2.265, 3.969], [6.508, 10.452, 7.755], [0.597, 0.772, 9.726], [9.404, 8.278, 8.65], [8.835, 5.07, 7.762], [3.378, 6.475, 8.022], [7.194, 2.47, 5.314], [5.383, 3.875, 7.566], [5.772, 10.459, 4.101], [8.418, 6.268, 0.251], [0.185, 9.146, 0.727], [7.955, 8.159, 5.692], [7.859, 2.051, 2.059]], "O": [[1.148, 10.782, 7.793], [4.294, 0.02, 5.469], [8.611, 1.29, 3.881], [1.17, 0.827, 4.01], [6.416, 9.503, 9.704], [3.499, 6.927, 5.793], [2.337, 1.886, 6.386], [9.255, 6.894, 6.81], [5.578, 5.925, 7.408], [2.778, 6.806, 2.596], [4.248, 8.515, 1.032], [10.581, 7.258, 10.679], [5.108, 2.566, 5.987], [7.234, 8.933, 3.797], [7.054, 0.426, 5.769], [7.24, 6.465, 4.512], [9.844, 8.973, 4.772], [7.697, 3.517, 9.608], [9.365, 9.813, 1.81], [3.059, 8.745, 7.836], [4.556, 7.468, 9.462], [9.611, 3.226, 2.171], [1.818, 9.584, 9.945], [3.655, 4.001, 1.207], [0.085, 4.45, 6.975], [4.902, 3.422, 9.482], [5.397, 6.784, 2.664], [3.657, 0.663, 0.422], [1.695, 5.792, 9.197], [7.958, 1.229, 8.225], [5.963, 8.543, 6.607], [8.455, 9.522, 7.287], [0.732, 4.898, 0.674], [6.383, 5.38, 0.459], [1.911, 2.413, 9.493], [4.203, 4.726, 4.202], [4.678, 0.306, 8.52], [8.555, 6.289, 2.295], [1.576, 9.423, 2.2], [0.723, 1.269, 0.955], [6.961, 3.599, 3.529], [6.11, 2.853, 1.139], [9.659, 4.162, 4.798], [3.877, 1.628, 3.109], [8.01, 1.225, 0.082], [0.536, 8.164, 7.921], [9.846, 5.143, 9.616], [0.722, 6.252, 5.033], [7.889, 6.878, 9.134], [1.561, 9.565, 5.581], [7.435, 3.896, 6.806], [6.548, 0.258, 2.226], [1.38, 3.818, 4.561], [10.457, 1.376, 6.013], [10.017, 2.334, 9.599], [9.815, 9.913, 9.945], [3.305, 4.529, 7.189], [4.206, 8.901, 3.669], [7.205, 7.997, 1.071]], "Si": [[0.246, 4.733, 5.367], [1.616, 9.295, 8.319], [4.067, 7.829, 2.471], [0.412, 5.809, 10.165], [8.414, 2.039, 9.542]], "Zn": [[2.393, 5.321, 1.442], [2.551, 5.947, 4.379], [4.018, 1.135, 7.023], [3.46, 2.632, 10.567], [9.023, 0.433, 6.675], [0.652, 9.522, 3.842], [8.803, 10.174, 3.584], [5.062, 1.263, 1.544], [10.777, 3.058, 0.612], [6.209, 7.575, 8.365], [0.125, 7.844, 5.996], [5.597, 7.206, 0.223], [8.574, 4.792, 3.385]]}}, "run_times": ["r²SCAN response to a field in our DFT code, 4 runs (101 to 102 atoms): 26 to 31 s each on one H100."]}